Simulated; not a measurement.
{"formula": "Np(PO4)F", "space_group": "Pnma", "property": "electric field gradients and quadrupole couplings", "method": {"name": "r²SCAN+U (U = 1 eV on Np)", "program": "dft", "known_error": "In our tests on 74 crystals, none a known magnet or with a U, 83 quadrupole couplings lay typically 10% from the measured ones, but small ones can be far off, and in four salts with nearly degenerate d orbitals Fe's Mössbauer splittings were mostly 1.6 to 3 times too large."}, "notes": ["The gradients are for atoms at rest. Vzz is the tensor's principal value of largest size. A coupling is the size of eQVzz/h, for the isotope's tabulated quadrupole moment Q (Stone, IAEA, INDC(NDS)-0833, 2021). A site's number counts its element's sites in the structure's order.", "Spin–orbit coupling is left out, which can move the gradients at and beside Np. In our tests it moved some heavy elements' by next to nothing, and Bi's in Bi₂Se₃ by over half.", "The gradients are those of the magnetic state, whose order, uneven filling of the orbitals or slight distortion can give a site a gradient or an asymmetry that the structure's symmetry forbids. Where it makes a site's atoms differ, the largest is given. An NQR line leaves out the hyperfine field of that order, which would split it.", "The remaining notes are on the crystal's structure and ground state.", "The ground state's moments on neptunium are the spins alone, without the orbital moments that spin–orbit coupling brings. The real moments on neptunium, and their order, may be quite different, or they may vanish.", "r²SCAN+U can choose the wrong magnetic order, or give one to a crystal that really has none."], "caution": "The crystal's structure or ground state is in some doubt; see the notes after the results.", "values": {"sites": {"Np": {"Vzz_1e21_V_per_m2": null}, "P": {"Vzz_1e21_V_per_m2": 2.03, "asymmetry": 0.63}, "O1": {"Vzz_1e21_V_per_m2": 9.03, "asymmetry": 0.22, "Vzz_axis": "towards a neighbouring P", "isotope": "17O", "quadrupole_coupling_size_MHz": 5.59, "highest_NQR_line_MHz": 1.66}, "O2": {"Vzz_1e21_V_per_m2": 9.11, "asymmetry": 0.26, "Vzz_axis": "towards a neighbouring P", "isotope": "17O", "quadrupole_coupling_size_MHz": 5.64, "highest_NQR_line_MHz": 1.67}, "O3": {"Vzz_1e21_V_per_m2": 8.7, "asymmetry": 0.47, "Vzz_axis": "towards a neighbouring P", "isotope": "17O", "quadrupole_coupling_size_MHz": 5.38, "highest_NQR_line_MHz": 1.55}, "F": {"Vzz_1e21_V_per_m2": 6.88, "asymmetry": 0.55}}}, "structure": {"cell": {"a": 8.679, "b": 6.959, "c": 6.328}, "sites": [["Np", "4c", 0.0541, 0.25, 0.152], ["P", "4c", 0.3953, 0.25, 0.8164], ["O", "4c", 0.0043, 0.25, 0.4947], ["O", "4c", 0.2283, 0.25, 0.8839], ["O", "8d", 0.0681, 0.5769, 0.1691], ["F", "4c", 0.2858, 0.25, 0.3095]], "relaxed_in": "r²SCAN+U (U = 1 eV on Np)", "starting_structure": "a calculated one from the Materials Project"}, "ground_state": {"method": "r²SCAN+U", "program": "dft", "energy_above_hull_meV_per_atom": 0, "magnetic_order": "antiferromagnetic"}, "notes_on_the_results": {"notes": ["In 10²¹ V/m², Vzz comes out as −20.2 (asymmetry 0.74) at Np. That isn't given as a value, since the f shell may be partly filled, and this calculation can't be relied on for which of its orbitals are filled.", "By Löwdin's projections, O1's p orbital along the axis of Vzz holds 1.52 electrons, and the two across it 1.75 each on average; O2's p orbital along the axis of Vzz holds 1.53 electrons, and the two across it 1.76 each on average; O3's p orbital along the axis of Vzz holds 1.53 electrons, and the two across it 1.75 each on average. These counts move charge from anions to cations, so they compare only between sites with like neighbours, and to about 0.03 electron. In our tests such counts followed large changes of a gradient, but not always those of about 10%.", "The remaining notes are on the crystal's structure and ground state.", "The electrons with a U may settle in several states, and this is the lowest that a search found in this cell."]}, "run_times": {"this_property": ["r²SCAN+U single point with electric field gradients (28 atoms, 96 k-points, spin-polarised): 46 s on 16 vCPUs (AMD EPYC).", "r²SCAN+U single point (28 atoms, 96 k-points, spin-polarised): 76 s on 16 vCPUs (AMD EPYC).", "Together these used 33 vCPU-minutes."]}}